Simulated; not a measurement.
{"formula": "BaAgSF", "space_group": "P4/nmm", "property": "point defect", "of": {"defect": "Ni on Ag's site"}, "method": {"name": "r²SCAN supercell at one k-point, searched from several starting structures in PBEsol, relaxed in VASP, given its energies by single points in our DFT code, corrected for its size, and set against HSE06's band edges", "program": "VASP 6.6.1 for the supercells' structures, with our DFT code for their energies, our DFT code for the band edges and the permittivity, and pydefect 0.10.1 for the correction", "known_error": "Twenty-nine levels of Ti to Cu, nearly all in tetrahedral semiconductors, were 0.2 eV from measured ones on average, but both in gaps of over 3.5 eV were 0.8 too high; formation energies were 0.5 eV off for Schottky and Frenkel pairs, nearly all in halides, and a like calculation of neutral oxygen vacancies was 0.8 eV off. All those tests but the oxygen vacancies' had VASP's energies for the supercells, and not our DFT code's. The cells weren't relaxed again in our DFT code, which would usually change the energies only slightly. A capture's relaxation and emission peak are more sensitive to that."}, "notes": ["Charges from +3 to −1 were calculated, in a supercell of 48 atoms whose images lie 9.5 Å apart. There, at one mean-value k-point, away from Γ, VASP relaxed 24 defect structures with PBEsol, and then, with r²SCAN, the best at each charge that the defect held. A relaxation stops, often at its first step in the second functional, once it is predicted to gain under 4 meV more in the first or 8 meV in the second, and that gain is counted. One that runs out of steps may have up to 50 meV left. The size correction (after Kumagai and Oba) uses a static permittivity of 12.3 to 17.7 by axis.", "The remaining notes are on the crystal's structure and ground state.", "r²SCAN puts Cu's and Ag's filled d levels too high, so such a compound's gap is typically 0.6 to 1.1 eV too narrow, and can close."], "caution": "Some of these results are doubtful; see the notes after them.", "values": {"host_band_gap_eV": 2.52, "stable_charges": [2, 1, 0, -1], "further_charges_may_be_stable": true, "transition_levels": [{"charges": "+2/+1", "above_valence_band_eV": 0.2, "below_conduction_band_eV": 2.32}, {"charges": "+1/0", "above_valence_band_eV": 1.27, "below_conduction_band_eV": 1.25}, {"charges": "0/-1", "above_valence_band_eV": 2.04, "below_conduction_band_eV": 0.48}], "formation_energy_with_fermi_level_at_valence_band_top_eV": {"+3": 0.0, "+2": -0.66, "+1": -0.45, "0": 0.82, "-1": 2.86}, "formation_energy_with_fermi_level_in_mid_gap_eV": 0.81, "growth_for_these_energies": {"favours_the_defect": "most", "chemical_potentials_from_elements_at_0_K_eV": {"Ni": -0.2, "Ag": 0.0}, "in_equilibrium_with": ["elemental Ag", "solid BaF₂ from the Materials Project", "solid BaS from the Materials Project", "solid Ni₃S₂ from the Materials Project"]}, "unpaired_electrons": {"+2": 3, "+1": 2, "0": 1, "-1": 0}, "capture_of_a_carrier": {"charge_before": 0, "captures": "hole", "zero_phonon_line_eV": 1.27, "relaxation_energy_eV": 0.84, "mean_phonon_energy_meV": 15, "huang_rhys_factor": 56.5, "classical_barrier_to_nonradiative_capture_eV": 0.05, "emission_peak_if_radiative_eV": null, "emission_width_at_300_K_eV": null}}, "structure": {"origin_choice": 2, "cell": {"a": 4.245, "c": 9.37}, "sites": [["Ag", "2a", 0.75, 0.25, 0], ["Ba", "2c", 0.25, 0.25, 0.3339], ["S", "2c", 0.25, 0.25, 0.8239], ["F", "2b", 0.75, 0.25, 0.5]], "relaxed_in": "r²SCAN", "starting_structure": "a calculated one from the Materials Project"}, "ground_state": {"method": "r²SCAN", "program": "our DFT code", "energy_above_hull_meV_per_atom": 0, "magnetic_order": "none"}, "notes_on_the_results": {"notes": ["Aligned by the mean electrostatic potential, HSE06's valence-band top lies 0.47 eV below r²SCAN's, and its conduction-band bottom 0.18 eV above r²SCAN's, whose gap is 1.87 eV with the supercell's settings. Unless it is said below, a deep level stays put while those edges move, so its depth changes by that edge's shift.", "The formation energies and levels are from single points in our DFT code with r²SCAN, at the same k-point, on the structures that VASP relaxed: the perfect cell's and the defect's at charges of +3, +2, +1, 0 and −1. The elements' energies are our DFT code's too, as the chemical potentials are. The structures, the spins, the orbitals that decide which states count and the relaxation that follows a capture are VASP's. So are r²SCAN's own gap and band edges above.", "At a charge of +1, with two unpaired electrons and 78% of the atoms' spin on one Ni, it has 4 S at 2.39 Å and 2 Ag at 2.96 to 3.01 Å, where Ag had 4 S at 2.69 Å and 4 Ag at 3.00 Å (of which 2 Ag are now 3.22 Å away). At a charge of 0, with one unpaired electron and 88% of the atoms' spin on one Ni, it has 3 S at 2.27 to 2.35 Å and 2 Ag at 2.77 Å, where Ag had 4 S at 2.69 Å and 4 Ag at 3.00 Å (of which 2 Ag are now 3.35 Å away and 1 S is now 3.47 Å away), and lies 0.7 Å off the site. At a charge of +2, with three unpaired electrons and 58% of the atoms' spin on one Ni, it has 4 S at 2.29 Å and 4 Ag at 3.14 Å, where Ag had 4 S at 2.69 Å and 4 Ag at 3.00 Å. At a charge of −1, it has 2 S at 2.16 Å and 4 Ag at 2.79 to 2.82 Å, where Ag had 4 S at 2.69 Å and 4 Ag at 3.00 Å (of which 2 S are now 3.57 Å away), and lies 0.9 Å off the site.", "At a charge of 0 the defect can capture a hole from the valence-band top, which frees 1.27 eV. The atoms then move, by 7.0 amu^½ Å in mass-weighted distance, and give 0.84 eV to phonons, so the emission peaks at 0.43 eV. Of that relaxation, 0.26 eV is the correction for the cell's size, mostly for the ions' polarisation beyond it. The motion and its forces are only those within the cell. By the forces that set off that motion, the phonons' mean energy is 15 meV, and so the Huang–Rhys factor is 57. That makes the band 0.26 eV wide at half its height in the cold, and 0.50 eV at 300 K. The two states' parabolas cross 0.05 eV up, which is the classical barrier to capture without light. Any error in HSE06's gap passes into these energies. Stiff modes rule the phonons' mean energy, so the Huang–Rhys factor is a lower bound. This isn't the light of a transition within Ni's own d or f shells, which wasn't calculated. By these energies so much of what the capture frees goes to phonons that it would hardly give light, so its peak and width are only for information. In our tests in GaN, this method's emission peaks were 0.15 to 0.9 eV too low.", "At a charge of +3 at least one starting structure didn't settle, or rearranged the whole cell, and is left out. Where Ni has a partly filled d or f shell, its levels are less sure, since r²SCAN misplaces such a shell. At a charge of +3 a state with two unpaired electrons lay lowest in PBEsol, but had some of its charge in a band. So the one that was kept, with no unpaired electrons, may be an excited state, and that charge more stable than it seems. That near the valence-band top, and at so high a charge, (+2/+1) may not lie in the gap at all, given the error of the correction for the cell's size.", "F₂ is taken as no richer than at 1000 K and 1 bar, and all else is at 0 K. With the Fermi level less than 0.45 eV above the valence-band top its energy is below zero, so it would form until it had pushed the Fermi level back.", "At a charge of +3, where it isn't stable, the last carriers may be the band's own, which only so small a cell holds near the defect. The level (+2/+1) lies inside r²SCAN's own valence band, and would leave the gap if it moved with that edge to HSE06's. Only the nearest neighbours are listed, so longer bonds may be left out. HSE06 often makes so wide a gap too narrow, by a few tenths of an eV or, in the widest, by over 2 eV, so levels may lie further from one edge or both than is given, and one just inside the true gap may be missed. The edges' error also passes into the formation energies of charged states, and of those with a shallow or localised carrier."]}, "run_times": {"this_property": ["Our DFT code, r²SCAN single point (8 atoms, 64 k-points): 4 s on 4 vCPUs (Intel Xeon 6975P-C).", "Our DFT code, HSE06 single point (8 atoms, 64 k-points): 10 s on 16 vCPUs (AMD EPYC).", "Our DFT code, r²SCAN single point with band energies (8 atoms, 147 k-points, bands at 4 k-points): 12 s on 4 vCPUs (Intel Xeon Platinum 8259CL).", "Our DFT code, r²SCAN DFPT Γ-point phonons, permittivity and Born charges with their ground state (8 atoms, 100 k-points, further k-points of its own for the field's response): 27 s on 16 vCPUs (AMD EPYC).", "pydefect, finite-size charge corrections, 27 runs: 2 to 6 s each on 4 vCPUs, summing to 75 s.", "Our DFT code, r²SCAN single point, 6 runs (48 atoms, 1 k-point): from 21 s (charged cell) to 66 s (spin-polarised, charged cell) on 4 vCPUs (Intel Xeon), summing to 4.0 min.", "Its runs, timed or not, include those on the perfect crystal, and any on an element, but not those behind its hull of competing phases."]}}